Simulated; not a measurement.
{"formula": "Ti4CrRh3", "space_group": "P4/mmm", "property": "optical response and colour of a metal", "method": {"name": "r²SCAN", "program": "dft", "known_error": "In our tests on 21 metals, its reflectance near 633 nm missed the measured one by 4 percentage points in the median, but by 19 to 28 in copper, TiN and AuAl₂, and in an earlier test by 38 in VN."}, "notes": ["The spectrum is that of independent particles, without local fields or spin–orbit coupling. The free electrons' damping isn't calculated, but taken as 0.1 eV. The transitions between bands are smeared by 0.1 eV, and their lifetimes, which would smooth peaks and dips, are left out.", "A reflectance is a flat surface's at normal incidence, and the colour is that of its mirror reflection in daylight. They and ε are means over polarisations. The film is free-standing and has that mean ε, and the sunlight is AM1.5G. The sphere is far smaller than the wavelength, and a value for a range is a mean over photon energy. The dip is the lowest clear local minimum from 390 to 750 nm, and its place is only rough.", "These are the figures of the magnetic order that is given, and can change much with that order. The plasma energy and colour can be far off if the moments are false.", "The lowest plasmon is taken as the first energy at which ε₁ rises through zero with an ε₂ under 2, or under 5 if that zero is sharp. The strongest peak of energy loss can lie far higher. Over 8 eV ε₁ often grazes zero, so the plasmon can be many eV wide, and another zero could have counted. Its energy hasn't been tested against measurement.", "The remaining notes are on the crystal's structure and ground state.", "r²SCAN puts the magnetic metals Cr, Fe and Co too low in energy beside many of their compounds, so one that has been made can seem unstable, most of all where that element is among its competing phases.", "r²SCAN can give a metal moments that are too large, or that the real one lacks, and can choose the wrong order."], "caution": "The crystal's structure or ground state is in some doubt; see the notes after the results.", "values": {"unscreened_plasma_energy_of_free_electrons_eV": 4.08, "least_unscreened_plasma_energy_over_polarisations_eV": 2.6, "polarisation_of_plasmon_and_onset": "across c", "lowest_plasmon_eV": 10.3, "interband_onset_eV": null, "reflectance_percent": {"450 nm": 49, "550 nm": 49, "633 nm": 50, "650 nm": 51}, "permittivity_at_633_nm": {"ε1": 3.7, "ε2": 19}, "dip_in_reflectance": {"wavelength_nm": 580, "reflectance_percent": 49}, "interband_ε2": {"0.5 eV": 65, "0.75 eV": 47, "1 eV": 36, "1.25 eV": 31, "1.5 eV": 26, "2 eV": 19, "3 eV": 20, "5 eV": 12}, "colour_CIELAB": {"L*": 76, "a*": 0, "b*": 0, "C*": 0}, "sunlight_absorbed_by_an_opaque_piece_percent": 43, "daylight_through_a_10_nm_film_percent": 23, "width_of_hyperbolic_range_eV": 0.0, "absorption_of_a_small_sphere_in_water_um2_per_um3": {"400 to 700 nm": 11, "700 to 1350 nm": 5.1}, "mean_interband_ε2_from_800_to_2500_nm": 39}, "structure": {"cell": {"a": 3.085, "c": 12.2}, "sites": [["Ti", "2g", 0, 0, 0.1186], ["Ti", "2g", 0, 0, 0.3737], ["Cr", "1c", 0.5, 0.5, 0], ["Rh", "1d", 0.5, 0.5, 0.5], ["Rh", "2h", 0.5, 0.5, 0.2525]], "relaxed_in": "r²SCAN", "starting_structure": "a guess, made by putting other elements into a known structure and scaling its cell"}, "ground_state": {"method": "r²SCAN", "program": "dft", "energy_above_hull_meV_per_atom": 32, "magnetic_order": "ferromagnetic", "kind_of_order_is_decided_in_this_method": false}, "notes_on_the_results": {"notes": ["The free electrons' plasma energy is 4.08 eV (4.6 across c and 2.6 along c). The plasmon is given for light polarised across c, where the crystal conducts best. That polarisation's ε₁ first rises through zero at 1.70 eV, but with an ε₂ of 20 that is too damped to count as a plasmon. The lowest zero that is sharp, or has little loss, is the plasmon at 10.30 eV.", "Up to 8 eV, the mean ε₂ of the transitions between bands has a local peak of 27 at 3.6 eV. For light polarised across c, the ε₂ of the transitions between bands is already over 1 at 0.3 eV, the lowest energy that is looked at, so no onset is given. A clear window, in which it stays under 1 just above the plasmon, is looked for only where the plasmon lies under 5 eV.", "At 633 nm, depending on the polarisation, it reflects 48% across c and 54% along c, a contrast of 6 points.", "The absorption of a small sphere of it in water has no strong, clear peak between 0.5 and 5 eV, but rises to 39 μm² per μm³ by 5 eV. The sphere's plasmon needs ε₁ near −3.5 and a small ε₂.", "From 0.92 eV to 1.70 eV, ε₁ is negative for one polarisation and positive for another, and that is the widest of several such stretches. But to count as hyperbolic it has to be larger in size than ε₂ in both, and no such range is 0.05 eV wide. Within that stretch it comes nearest at 1.20 eV, where ε is −6.4 + 31i across c and 5.3 + 38i along c.", "The remaining notes are on the crystal's structure and ground state.", "The magnetic order is undecided, since the lowest states are too close to rank with confidence."]}, "run_times": {"this_property": ["r²SCAN single point with independent-particle optics (8 atoms, 784 k-points, 137 bands, k·p interpolation between the k-points, spin-polarised): 3.6 min on 4 vCPUs (AMD EPYC)."]}}